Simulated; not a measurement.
{"formula": "CrSnO4", "space_group": "C2/m", "property": "lattice thermal conductivity", "of": {"temperature_K": 600}, "method": {"name": "the phonons' Boltzmann equation with three-phonon, four-phonon and isotope scattering but none by spins, and wave-like tunnelling between branches, on forces from r²SCAN+U", "program": "The DFT code, phono3py 4.13 and FourPhonon 1.3, with our own scripts for the force constants", "known_error": "In our test of r²SCAN near 300 K on 44 crystals that are bonded in three dimensions, it lay typically 13% above single crystals' measured values and 50% above polycrystals', and one in ten was off by a factor of 2. None of those was a metal or a magnet, or held hydrogen."}, "notes": ["The conductivity is a mean over directions, for the perfect lattice as it is at 0 K, whether or not that survives to this temperature.", "The forces are those of the ferromagnetic state that was calculated, at 0 K. Heat that the spins carry is left out, and so is their scattering of phonons. That scattering would lower the lattice's part, above all where the spins are disordered. In our test at 300 K, MnF₂, MnO and MnTe, and NiO and Fe₂O₃ with a U, came out at 0.7 to 1.4 times their measured conductivities, but Cr₂O₃ at 3.4 times.", "The strongest bonds set the cubic forces' share, which says little of a loosely held atom.", "The carriers' medians are weighted by the heat that each mode carries, and that of the free path needn't be the product of the other two. These medians follow whichever modes still carry the heat, so more scattering can raise them.", "The carriers' speed along a direction is only its part that way, and the figures that name no direction are of the mean.", "Branches are counted from the lowest at each wavevector.", "The phonons' mesh has 2,142 wavevectors, and a listed mode's share of the heat is that of all its equivalent wavevectors together. The modes nearest Γ also stand for the longer waves that the mesh misses, so their shares, and those of the lowest frequencies, depend on the mesh.", "Tunnelling between branches is in the conductivity, and is left out of the shares of the heat and of the medians.", "The crystal is taken as perfectly ordered, and any mixing of its elements on one kind of site, as in a solid solution, would usually lower the conductivity, and greatly if their masses differ widely.", "An element's sites are numbered in the order in which the structure lists them.", "The heat capacity and the diffusivity too are the vibrations' alone.", "Wavevectors q are in the reciprocal axes of the conventional cell.", "The values leave out spin–orbit coupling.", "The remaining notes are on the crystal's structure and ground state.", "r²SCAN+U can choose the wrong magnetic order, or give one to a crystal that really has none.", "With a U, an order of the d orbitals can distort a crystal far more than it really does."], "caution": "Some of these results are doubtful; see the notes after them.", "structure": {"cell": {"a": 6.552, "b": 6.492, "c": 3.063, "beta": 91.56}, "sites": [["Cr", "2a", 0, 0, 0], ["Sn", "2d", 0, 0.5, 0.5], ["O", "4g", 0, 0.2942, 0], ["O", "4i", 0.1825, 0, 0.4882]], "relaxed_in": "r²SCAN+U (U = 1 eV on Cr)", "starting_structure": "a calculated one, made by putting other elements into a structure from the Materials Project or the Crystallography Open Database and relaxing it with the learned potential PET-OMat"}, "values": {"conductivity_W_per_m_K": 12, "conductivity_by_axis_W_per_m_K": {"a": 8.6, "b": 12, "c": 17}, "isotopically_pure_conductivity_W_per_m_K": 13, "conductivity_in_100_nm_grains_W_per_m_K": 9.1, "conductivity_by_axis_within_one_100_nm_grain_W_per_m_K": {"a": 6.4, "b": 8.6, "c": 12}, "frequency_below_which_heat_is_carried_in_100_nm_grains_cm-1": {"50%": 135, "90%": 332}, "percent_of_heat_by_the_lowest_three_branches_in_100_nm_grains": 66, "lattice_thermal_diffusivity_mm2_per_s": 3.5, "isochoric_heat_capacity_MJ_per_m3_K": 3.5, "heat_carriers": {"median_free_path_nm": 20, "median_speed_km_per_s": 4.0, "median_lifetime_ps": 4.4, "percent_of_heat_capacity_that_carries_half_the_heat": 1.8}, "heat_carriers_along_the_best_direction": {"median_speed_km_per_s": 3.6, "median_lifetime_ps": 3.7, "percent_of_heat_capacity_that_carries_half_the_heat": 1.3}, "heat_carriers_along_the_worst_direction": {"median_speed_km_per_s": 3.0, "median_lifetime_ps": 4.9, "percent_of_heat_capacity_that_carries_half_the_heat": 0.69}, "frequency_below_which_heat_is_carried_cm-1": {"50%": 112, "90%": 292}, "percent_of_heat_by_frequency_cm-1": {"0 to 50": 14, "50 to 100": 30, "100 to 150": 22, "150 to 200": 10, "200 to 250": 8, "250 to 300": 5, "300 to 350": 3, "350 to 400": 2, "over 400": 4}, "percent_of_heat_by_branch": {"1": 27, "2": 24, "3": 23, "4": 7, "5": 4, "6": 3, "7 to 18": 11}, "modes_that_carry_the_most_heat": [{"branch": 3, "at": "q = (0, 0, 1/17)", "equivalent_wavevectors": 2, "frequency_cm-1": 56, "speed_km_per_s": 8.7, "lifetime_ps": 32, "percent_of_heat": 2.1}, {"branch": 3, "at": "q = (0, 1/9, 1/17)", "equivalent_wavevectors": 4, "frequency_cm-1": 75, "speed_km_per_s": 8.5, "lifetime_ps": 14, "percent_of_heat": 1.5}, {"branch": 1, "at": "q = (0, 0, 1/17)", "equivalent_wavevectors": 2, "frequency_cm-1": 25, "speed_km_per_s": 4.0, "lifetime_ps": 100, "percent_of_heat": 1.4}, {"branch": 1, "at": "q = (0, 1/9, 1/17)", "equivalent_wavevectors": 4, "frequency_cm-1": 29, "speed_km_per_s": 3.7, "lifetime_ps": 68, "percent_of_heat": 1.4}, {"branch": 2, "at": "q = (0, 0, 1/17)", "equivalent_wavevectors": 2, "frequency_cm-1": 32, "speed_km_per_s": 4.9, "lifetime_ps": 64, "percent_of_heat": 1.4}, {"branch": 2, "at": "q = (1/7, 1/9, 0)", "equivalent_wavevectors": 4, "frequency_cm-1": 52, "speed_km_per_s": 7.4, "lifetime_ps": 14, "percent_of_heat": 1.2}, {"branch": 2, "at": "q = (0, 1/9, 0)", "equivalent_wavevectors": 2, "frequency_cm-1": 27, "speed_km_per_s": 4.7, "lifetime_ps": 70, "percent_of_heat": 1.2}, {"branch": 3, "at": "q = (1/7, 1/9, 0)", "equivalent_wavevectors": 4, "frequency_cm-1": 62, "speed_km_per_s": 7.5, "lifetime_ps": 11, "percent_of_heat": 1.0}], "heat_capacity_weighted_anharmonic_linewidth_percent_of_frequency": 2.8, "cubic_forces_at_classical_thermal_displacements_percent_of_harmonic": 19, "four_phonon_percent_of_heat_carrying_phonons_scattering": 7, "tunnelling_percent_of_conductivity": 3}, "ground_state": {"method": "r²SCAN+U", "program": "dft", "energy_above_hull_meV_per_atom": 80, "magnetic_order": "ferromagnetic"}, "notes_on_the_results": {"notes": ["The force constants were fitted to the forces in 244 randomly displaced supercells, without the long-range forces of Born charges, which couldn't be calculated.", "The conductivity would be 7% higher without four-phonon scattering, and unchanged in the relaxation-time approximation.", "Our own correction for the longest sound waves, which phono3py's mesh samples poorly, gives 9% of the conductivity.", "The grains' walls are taken to scatter every phonon. The conductivity in grains includes 0.43 W/(m K) of tunnelling, which was calculated again with the walls' scattering added to the modes' widths. The values by axis within one grain include tunnelling.", "Tunnelling isn't calculated again for the mean values without four-phonon scattering and with one isotope of each element, but is held at 0.43 W/(m K).", "By the fitted force constants, the lowest optical mode at Γ is 128 cm⁻¹, with 100% of its kinetic energy on O (58% on O1 and 42% on O2); and the lowest mode of the waves that double the cell, at the zone-boundary point q = (1, 0, 0), is 90 cm⁻¹, moving the atoms mostly along a, with 68% of its kinetic energy on Sn and 22% on Cr. A mode can be low because its atoms are heavy, so these shares needn't show which atom is held most loosely.", "A separate calculation of its harmonic spectrum, by frozen waves, found no imaginary mode at its own wavevectors.", "The remaining notes are on the crystal's structure and ground state.", "The crystal's relaxation began in space group Cmmm with 6 atoms in the primitive cell, and didn't keep that symmetry.", "Another structure of this formula, one from Alexandria in space group P2_1/c, lies 11 meV per atom below the crystal.", "In our tests on oxides of tetravalent or pentavalent Cr, so narrow a gap in r²SCAN with a U was typically a quarter of HSE06's. So it may be several times too narrow, though the only one that we could set against measurement was too wide."]}, "run_times": {"this_property": ["Drawing of randomly displaced supercells: 2 s on 4 vCPUs (AMD EPYC).", "r²SCAN+U single point, 248 runs (spin-polarised): from 15 s (18 atoms, 100 k-points) to 4.6 min (30 atoms, 64 k-points) on 16 vCPUs (AMD EPYC), summing to 2.4 h.", "PBEsol+U single point, 11 runs (6 atoms, spin-polarised): from 6 s (72 k-points, light settings) to 20 s (576 k-points) on 4 vCPUs (AMD EPYC), summing to 1.7 min.", "PBEsol+U search for the lowest filling of the orbitals, 2 runs (6 atoms, 45 k-points, spin-polarised, light settings): 4 to 6 s each on 4 vCPUs (AMD EPYC).", "PBEsol+U relaxation (6 atoms, 300 k-points, spin-polarised, 8 steps): 28 s on 4 vCPUs (AMD EPYC).", "PBEsol+U relaxation (6 atoms, 576 k-points, spin-polarised, 6 steps): 14 s on 16 vCPUs (AMD EPYC).", "PBEsol+U single point with band energies (6 atoms, 576 k-points, bands at 495 k-points, spin-polarised): 13 s on 16 vCPUs (AMD EPYC).", "PBEsol+U single point with band energies, 2 runs (6 atoms, 576 k-points, spin-polarised): 16 s (bands at 27 k-points) and 16 s (bands at 15 k-points) on 4 vCPUs (AMD EPYC).", "phono3py and FourPhonon, phonon Boltzmann transport with three-phonon scattering and randomly sampled four-phonon processes, after a fit of force constants to given forces (6 atoms, 2,142 three-phonon q-points): 5.1 min on 16 vCPUs (Intel Xeon).", "Together these used 41 vCPU-hours."]}}